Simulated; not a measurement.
{"formula": "CoCO3", "space_group": "R-3c", "property": "the elastic constants, and the bulk, shear and Young's moduli", "method": {"name": "small strains, starting from the crystal as relaxed in PBE+D3", "program": "our DFT code", "run_in": "PBE+D3", "as_run": ["Our DFT code strained the relaxed crystal, in PBE+D3."], "by_quantity": ["bulk modulus: PBE+D3, Hill's mean"], "in_general": "The cell is strained slightly along each independent direction, its atoms are relaxed, and the elastic constants are read from the stresses, in the ground state's own method and magnetic order. The moduli are Hill's means for a dense polycrystal at 0 K. They say how a perfect crystal gives at first, and nothing of when it yields or breaks. Our DFT code, VASP or ABINIT gives the forces and stresses, and our own scripts fit the constants to them. Outside our DFT code they also relax the atoms, and they correct VASP's stress for its cutoff."}, "notes": ["Our DFT code strained the relaxed crystal, in PBE+D3."], "caution": "Some of these results are doubtful; see the notes after them.", "values": {"bulk_modulus_in_GPa": 124, "shear_modulus_in_GPa": 54, "Young's_modulus_in_GPa": 143}, "structure": {"cell": {"a": 4.669, "c": 14.835}, "sites": [["Co", "6b", 0, 0, 0], ["C", "6a", 0, 0, 0.25], ["O", "18e", 0.277, 0, 0.25]], "relaxed_in": "PBE+D3", "starting_structure": "a measured one from the Crystallography Open Database"}, "notes_on_the_results": {"notes": ["Elastic constants in GPa (atoms relaxed under strains of about 1%, x along a and y in the plane of a and b): C₁₁ = 239, C₁₂ = 112, C₁₃ = 77.2, C₃₃ = 151, C₄₄ = 48.7, C₁₄ = 12.6.", "A polycrystal, by Hill's mean: bulk modulus 124 GPa, shear modulus 54.4 GPa, Young's modulus 143 GPa, Poisson's ratio 0.31."], "on_the_method": {"caveats": ["D3's coefficients change steeply with this crystal's size, which may have given it a false cell, energy, modulus or magnetic order."]}}, "run_times": {"this_calculation": ["Our DFT code, PBE+D3 relaxation in a fixed cell for the elastic constants, 5 runs (10 atoms, 15×15×15 k-mesh, spin-polarised): from 83 s (3 steps) to 8.1 min (6 steps) on 16 vCPUs, summing to 27 min."]}}